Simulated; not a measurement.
{"subject": "A step of wet etching: the Si–O bond of Si(CH₃)(OH)₂–OSiH₃, attacked in water by water, with 4 further water molecules", "context": "The cluster is a free molecule that stands for one site of a low-k organosilicate, with no lattice to hold it. The etchant is met in rinses and every aqueous bath. Clusters and etchants are crossed systematically, so this needn't be a workable etch, and one step's rate isn't a film's etch rate.", "cluster_smiles": "C[Si:1](O)(O)[O:2][SiH3]", "etchant_smiles": "[OH2:3]", "numbered_atoms": "1 is the centre, 2 leaves it, and 3 or an atom like it attacks. Protons on N, O, S and halogens are free to move, so the names are of the starting forms.", "total_charge": 0, "method": {"search": "A learned potential (OrbMol-v2), with a correction for the solvent that we fitted to DFT, searched at random for the complexes, intermediates and saddles, with protons passing directly or by way of the other molecules. It kept only paths on which the named etchant breaks the named bond, though a water may bind the centre too, and which leave the cluster's other bonds whole. So an attack by another of the molecules, on another bond or on a capping group may be faster. Most of that search ran on a quicker network that we taught to copy the potential, which then refined the lowest. All structures are closed shells, so no path by way of radicals, or of the solid's own electrons and holes, was searched.", "structures_and_vibrations": "B3LYP-D4 in PySCF, in a C-PCM continuum of water with SMD's radii (but at least 2 Å for metals), then converged the lowest candidates, followed each saddle downhill to both its ends by relaxations in short steps, and gave the vibrations, by differences of its forces. Its basis is def2-SVP on H to F, and def2-TZVP on heavier atoms without the main groups' f functions, with diffuse functions on N, chalcogens and halogens. Every structure, vibration and energy here is from DFT or beyond. ", "energies": "Final energies are single points by PySCF, in the def2-TZVPD basis with density fitting, in SMD's continuum of water at 25 °C, with SMD18's radii for Br and I and at least 2 Å for each metal. Elements past Kr have def2's scalar-relativistic core potentials, and there is no other relativity, no spin–orbit coupling and no counterpoise correction. The second continuum is C-PCM, with 1.2 times the van der Waals radii (1.32 Å for H, and at least 2.4 Å for metals) and no surface tensions. The values in a vacuum are on the same structures. There most ions with two or more negative charges don't bind their last electrons, which only the basis holds in. CCSD(T) is a composite estimate of its basis limit in a vacuum, with ωB97M-V's solvation energy added: Hartree–Fock in quadruple zeta, MP2's correlation extrapolated from triple and quadruple zeta (both by PySCF), and Psi4's DLPNO-CCSD(T) less its local MP2 in triple zeta, with its normal cut-offs, but for a tight one on pairs and looser ones on triples. The bases are jun-cc-pV(n+d)Z for H, B to F and Al to Cl, cc-pwCVnZ for the d block, and aug-cc-pwCVnZ less its highest diffuse shell for the heavier p block, with core potentials from Cu on. The d block's outer cores and the heavier p block's d shells are correlated, and other cores are frozen. On 14 small reactions of ours, the local approximation was 0.014 eV (0.6% of their mean size) from canonical CCSD(T) on average, and at most 0.04 eV (3%), and bound every complex a little too weakly.", "charges_and_bond_orders": "Charges, Wiberg's bond orders (both in intrinsic atomic orbitals) and frontier levels are ωB97M-V's in SMD. Atoms are numbered by their lines in that point's own structure, and angles are in degrees.", "free_energies": "A free energy adds to each method's energy the zero-point and thermal terms of a rigid rotor and harmonic oscillator, with Grimme's free-rotor entropy for soft modes, at 1 mol/L. Each state is the lowest arrangement that was found for it, with no symmetry number or entropy of conformers, so values are for one bond. Changes of conformer and of hydrogen bonds, the moves of protons away from an intermediate's centre or within the reactants' and products' complexes, and a metal's uptake of water are all taken to be fast.", "barriers_and_rates": "The barrier is the largest rise in free energy along the path, from the separate reactants, their complex, or any intermediate that is reached before that rise's top. B3LYP-D4, with estimated thermal terms, judges which minima off the path are so reached. But where such a minimum seemed deep enough to raise the barrier, and its way in lay within about 30 kJ/mol of that top, ωB97M-V at 25 °C settles it for all methods. Every method's barrier is along the path that is lowest by ωB97M-V, which needn't be its own lowest. Rates are Eyring's, with no tunnelling or recrossing. The continuum is that of pure water at 25 °C at every temperature, which is a rough stand-in for a hot or concentrated bath, and its own entropy is counted in the energy. Bringing molecules together costs a gas's entropy here, so a barrier from the separate reactants probably grows too fast with temperature, by roughly 15 kJ/mol in 100 K, and these rates give no reliable activation energy."}, "known_errors": "These calculations missed their check against measurements, in every method. On 31 measured rates of molecules in water, ωB97M-V's barriers are 13 kJ/mol (17%) off on average, which is over a hundredfold in rate. It orders 49 of 53 clearly different pairs of molecules' rates rightly, but its differences are about as far off as the measured ones are large. Against 19 etch rates of Si, Ge and their compounds, each taken as one site's barrier, it's 27 kJ/mol (30%) off, and orders only 16 of 21 clear pairs rightly, so it doesn't predict selectivities. Its 22 activation energies are 30 kJ/mol (51%) too low on average. No molecule tested an oxidation, fluoride's attack on Si, or any bond of Si or Ge but Si–O, and nothing tested HfO₂, ZrO₂, a low-k film or any III–V compound but AlN. For Si–O bonds, ωB97M-V's barriers are 13 kJ/mol (19%) too high on average for four methylsiloxanes with H₃O⁺ and OH⁻, but 30 (30%) too low against six etch rates of silica. In our own tests, three new searches in place of the one, with an earlier and less thorough way of following them up, moved 102 barriers by 4 kJ/mol (6%) on average, 13 of them by over 10, and by at most 26. Converging and vibrating the structures again in a triple-zeta basis on every atom moved 21 smaller cases' barriers by 1.2 kJ/mol (1.4%) on average, and by at most 4. The forces leave out the grid's response. Adding it, on a finer grid, moved 34 structures' free energies by 0.3 kJ/mol on average (0.4% of a typical barrier), and by at most 3.", "separate_reactants": {"about": "The zero of every level is the cluster alone at 1 mol/L, and the etchant together with its waters at 11.1 mol/L, which is pure water's 55.3 shared among such clusters, each in the continuum.", "cluster": {"centre": "Si2", "centre's_charge": 1.86, "centre's_neighbours": [{"atoms": "Si2–O5", "group": "O(Si), which leaves", "length_ang": 1.635, "bond_order": 0.72, "charge": -1.02, "hydrogen_bonds_accepted": 0}, {"atoms": "Si2–C1", "group": "CH₃", "length_ang": 1.839, "bond_order": 0.8, "charge": -0.94, "angle_from_the_leaving_atom": 112}, {"atoms": "Si2–O3", "group": "OH", "length_ang": 1.648, "bond_order": 0.75, "charge": -0.91, "hydrogen_bonds_accepted": 0, "angle_from_the_leaving_atom": 110}, {"atoms": "Si2–O4", "group": "OH", "length_ang": 1.653, "bond_order": 0.74, "charge": -0.92, "hydrogen_bonds_accepted": 0, "angle_from_the_leaving_atom": 104}], "highest_filled_eV": -10.98, "lowest_empty_eV": 0.73}, "etchant_with_its_waters": {"molecules": "5 H₂O", "highest_filled_eV": -11.423, "imaginary_modes_counted_as_real_per_cm": ["6i"]}}, "mechanism": "associative: the centre takes a new group, and the bond breaks afterwards", "lowest_path_found": [{"point": "the reactants' complex", "molecules": "Si₂CH₈O₃ + 5 H₂O", "free_energy_at_25_C_kJ_per_mol": {"ωB97M-V": 12.4, "PBE0-D3(BJ)": 7.1, "r²SCAN-D4": 4.8, "LC-ωPBE-D3(BJ)": 14.2, "ωB97M-V in C-PCM": 15.6}, "energy_without_thermal_terms_by_ωB97M-V_kJ_per_mol": -48.7, "centre": "Si2", "centre's_charge": 1.83, "centre's_neighbours": [{"atoms": "Si2–O5", "group": "O(Si), which leaves", "length_ang": 1.639, "bond_order": 0.72, "charge": -1.01, "hydrogen_bonds_accepted": 0}, {"atoms": "Si2–C1", "group": "CH₃", "length_ang": 1.841, "bond_order": 0.81, "charge": -0.94, "angle_from_the_leaving_atom": 110}, {"atoms": "Si2–O3", "group": "OH", "length_ang": 1.647, "bond_order": 0.75, "charge": -0.91, "hydrogen_bonds_accepted": 1, "angle_from_the_leaving_atom": 110}, {"atoms": "Si2–O4", "group": "OH", "length_ang": 1.65, "bond_order": 0.73, "charge": -0.91, "hydrogen_bonds_accepted": 1, "angle_from_the_leaving_atom": 105}]}, {"point": "saddle 1", "what": "Between the two ends of its descents, Si2–O9 forms, H21 moves from O7 to O11 and H25 moves from O9 to O7.", "unstable_mode_per_cm": "643i", "that_mode_mostly_changes": ["O11–H21", "O7–H21"], "free_energy_at_25_C_kJ_per_mol": {"ωB97M-V": 99.6, "PBE0-D3(BJ)": 91.0, "r²SCAN-D4": 80.0, "LC-ωPBE-D3(BJ)": 97.3, "ωB97M-V in C-PCM": 106.1}, "energy_without_thermal_terms_by_ωB97M-V_kJ_per_mol": 36.0, "centre": "Si2", "centre's_charge": 1.77, "centre's_neighbours": [{"atoms": "Si2–O5", "group": "O(Si), which leaves", "length_ang": 1.781, "bond_order": 0.53, "charge": -1.05, "hydrogen_bonds_accepted": 0}, {"atoms": "Si2–C1", "group": "CH₃", "length_ang": 1.879, "bond_order": 0.76, "charge": -0.92, "angle_from_the_leaving_atom": 94}, {"atoms": "Si2–O3", "group": "OH", "length_ang": 1.709, "bond_order": 0.66, "charge": -0.87, "hydrogen_bonds_accepted": 1, "angle_from_the_leaving_atom": 89}, {"atoms": "Si2–O4", "group": "OH", "length_ang": 1.712, "bond_order": 0.65, "charge": -0.87, "hydrogen_bonds_accepted": 1, "angle_from_the_leaving_atom": 88}, {"atoms": "Si2–O9", "group": "OH", "length_ang": 1.831, "bond_order": 0.49, "charge": -0.86, "hydrogen_bonds_accepted": 1, "angle_from_the_leaving_atom": 171}], "other_changing_bonds": [{"atoms": "O7–H21", "length_ang": 1.187, "bond_order": 0.44}, {"atoms": "O7–H25", "length_ang": 1.059, "bond_order": 0.6}, {"atoms": "O9–H25", "length_ang": 1.44, "bond_order": 0.24}, {"atoms": "O11–H21", "length_ang": 1.233, "bond_order": 0.4}]}, {"point": "intermediate 1", "what": "an adduct", "molecules": "Si₂CH₉O₄⁻ + H₃O⁺ + 3 H₂O", "free_energy_at_25_C_kJ_per_mol": {"ωB97M-V": 99.0, "PBE0-D3(BJ)": 93.9, "r²SCAN-D4": 84.2, "LC-ωPBE-D3(BJ)": 98.4, "ωB97M-V in C-PCM": 106.4}, "energy_without_thermal_terms_by_ωB97M-V_kJ_per_mol": 27.0, "centre": "Si2", "centre's_charge": 1.77, "centre's_neighbours": [{"atoms": "Si2–O5", "group": "O(Si), which leaves", "length_ang": 1.817, "bond_order": 0.48, "charge": -1.02, "hydrogen_bonds_accepted": 1}, {"atoms": "Si2–C1", "group": "CH₃", "length_ang": 1.878, "bond_order": 0.76, "charge": -0.92, "angle_from_the_leaving_atom": 92}, {"atoms": "Si2–O3", "group": "OH", "length_ang": 1.692, "bond_order": 0.7, "charge": -0.9, "hydrogen_bonds_accepted": 0, "angle_from_the_leaving_atom": 89}, {"atoms": "Si2–O4", "group": "OH", "length_ang": 1.801, "bond_order": 0.54, "charge": -0.9, "hydrogen_bonds_accepted": 1, "angle_from_the_leaving_atom": 175}, {"atoms": "Si2–O8", "group": "OH", "length_ang": 1.731, "bond_order": 0.62, "charge": -0.85, "hydrogen_bonds_accepted": 1, "angle_from_the_leaving_atom": 87}]}, {"point": "saddle 2", "what": "Between the two ends of its descents, Si2–O5 breaks and H29 moves from O11 to O5.", "unstable_mode_per_cm": "546i", "that_mode_mostly_changes": ["O5–H29", "O11–H29"], "free_energy_at_25_C_kJ_per_mol": {"ωB97M-V": 101.4, "PBE0-D3(BJ)": 99.0, "r²SCAN-D4": 87.6, "LC-ωPBE-D3(BJ)": 101.3, "ωB97M-V in C-PCM": 107.2}, "energy_without_thermal_terms_by_ωB97M-V_kJ_per_mol": 39.2, "centre": "Si2", "centre's_charge": 1.77, "centre's_neighbours": [{"atoms": "Si2–O5", "group": "O(Si), which leaves", "length_ang": 1.98, "bond_order": 0.36, "charge": -0.94, "hydrogen_bonds_accepted": 1}, {"atoms": "Si2–C1", "group": "CH₃", "length_ang": 1.87, "bond_order": 0.77, "charge": -0.93, "angle_from_the_leaving_atom": 92}, {"atoms": "Si2–O3", "group": "OH", "length_ang": 1.697, "bond_order": 0.67, "charge": -0.87, "hydrogen_bonds_accepted": 1, "angle_from_the_leaving_atom": 83}, {"atoms": "Si2–O4", "group": "OH", "length_ang": 1.759, "bond_order": 0.57, "charge": -0.91, "hydrogen_bonds_accepted": 1, "angle_from_the_leaving_atom": 168}, {"atoms": "Si2–O8", "group": "OH", "length_ang": 1.683, "bond_order": 0.71, "charge": -0.92, "hydrogen_bonds_accepted": 0, "angle_from_the_leaving_atom": 85}], "other_changing_bonds": [{"atoms": "O5–H29", "length_ang": 1.26, "bond_order": 0.37}, {"atoms": "O11–H29", "length_ang": 1.167, "bond_order": 0.46}]}, {"point": "the products' complex", "molecules": "SiCH₆O₃ + SiH₄O + 4 H₂O", "free_energy_at_25_C_kJ_per_mol": {"ωB97M-V": 26.6, "PBE0-D3(BJ)": 21.0, "r²SCAN-D4": 18.0, "LC-ωPBE-D3(BJ)": 28.3, "ωB97M-V in C-PCM": 32.2}, "energy_without_thermal_terms_by_ωB97M-V_kJ_per_mol": -33.6, "centre": "Si2", "centre's_charge": 1.83, "centre's_neighbours": [{"atoms": "Si2–O5", "group": "OH(Si), which leaves", "length_ang": 3.681, "bond_order": 0, "charge": -0.91, "hydrogen_bonds_accepted": 1}, {"atoms": "Si2–C1", "group": "CH₃", "length_ang": 1.839, "bond_order": 0.81, "charge": -0.94}, {"atoms": "Si2–O3", "group": "OH", "length_ang": 1.652, "bond_order": 0.74, "charge": -0.9, "hydrogen_bonds_accepted": 1}, {"atoms": "Si2–O4", "group": "OH", "length_ang": 1.653, "bond_order": 0.73, "charge": -0.91, "hydrogen_bonds_accepted": 1}, {"atoms": "Si2–O8", "group": "OH", "length_ang": 1.649, "bond_order": 0.76, "charge": -0.91, "hydrogen_bonds_accepted": 0}]}], "barrier": {"at_25_C_kJ_per_mol": {"ωB97M-V": 101.4, "PBE0-D3(BJ)": 99.0, "r²SCAN-D4": 87.6, "LC-ωPBE-D3(BJ)": 101.3, "ωB97M-V in C-PCM": 107.2}, "range_over_the_methods_kJ_per_mol": 19.6, "that_range_as_percent_of_ωB97M-V's_barrier": 19, "by_ωB97M-V_it_runs": "from the separate reactants to saddle 2", "its_parts_by_ωB97M-V_kJ_per_mol": {"energy_in_a_vacuum": 19.4, "the_continuum": 19.7, "zero_point_energy": 6.0, "thermal_enthalpy": -5.7, "minus_T_times_entropy": 62.0}, "the_same_rise_by_the_structures'_B3LYP-D4_kJ_per_mol": 109.1}, "rates": [{"celsius": 25, "barrier_by_ωB97M-V_kJ_per_mol": 101.4, "log10_of_the_rate_per_second_in_pure_water": {"ωB97M-V": -5.0, "PBE0-D3(BJ)": -4.5, "r²SCAN-D4": -2.6, "LC-ωPBE-D3(BJ)": -5.0, "ωB97M-V in C-PCM": -6.0}}, {"celsius": 80, "barrier_by_ωB97M-V_kJ_per_mol": 112.8, "log10_of_the_rate_per_second_in_pure_water": {"ωB97M-V": -3.8, "PBE0-D3(BJ)": -3.5, "r²SCAN-D4": -1.8, "LC-ωPBE-D3(BJ)": -3.8, "ωB97M-V in C-PCM": -4.7}}, {"celsius": 160, "barrier_by_ωB97M-V_kJ_per_mol": 130.1, "log10_of_the_rate_per_second_in_pure_water": {"ωB97M-V": -2.7, "PBE0-D3(BJ)": -2.4, "r²SCAN-D4": -1.0, "LC-ωPBE-D3(BJ)": -2.6, "ωB97M-V in C-PCM": -3.5}}], "net_reaction": {"about": "That bond's reaction with the neutral reagent, between separate molecules in the continuum with no explicit water, each at 1 mol/L but for water, which is pure. Against eight measured equilibria, ωB97M-V's net reactions are 28 kJ/mol (109%) too favourable for the four in which HF replaces a borate's OH, and 6 (47%) off on average for the rest.", "smiles": "C[Si](O)(O)O[SiH3] + O >> C[Si](O)(O)O + O[SiH3]", "free_energy_at_25_C_kJ_per_mol": {"ωB97M-V": 4.8, "PBE0-D3(BJ)": 5.0, "r²SCAN-D4": 4.0, "LC-ωPBE-D3(BJ)": 6.6, "CCSD(T)": 6.9, "ωB97M-V in C-PCM": 5.6}, "energy_without_thermal_terms_by_ωB97M-V_kJ_per_mol": 19.6}, "other_saddles_or_held_points": {"about": "These are the structures' own B3LYP-D4 energies, with no thermal terms, above the reactants' complex. None is on the paths above.", "list": [{"between": ["the reactants' complex", "an adduct"], "is_a_saddle": true, "energy_kJ_per_mol": 67.2, "changing_bonds_ang": ["Si–O 2.23"]}, {"between": ["the reactants' complex", "the products' complex"], "is_a_saddle": true, "energy_kJ_per_mol": 112.2, "changing_bonds_ang": ["Si–O 2.38", "O–H 1.03", "O–H 1.56"]}, {"between": ["the products' complex", "an adduct"], "is_a_saddle": true, "energy_kJ_per_mol": 122.6, "changing_bonds_ang": ["O–H 1.52", "O–H 1.52", "O–H 1.03", "O–H 1.21", "O–H 1.21", "O–H 1.03"]}]}, "starts_in_the_search": 9215, "series": ["Si–OSiH₃, with OH or CH₃ on the centre, in which what changes is the number of CH₃ groups on the centre", "Si(OH)₂R–OSiH₃, in which what changes is the group R on the centre", "Si(CH₃)(OH)₂–OSiH₃ with each etchant"], "structures_ang": {"the separate cluster": ["C -0.397 -0.706 -1.971", "Si 0.187 -0.639 -0.228", "O 1.637 -1.423 -0.179", "O -0.876 -1.294 0.856", "O 0.368 0.902 0.288", "Si 0.000 2.008 1.450", "H -0.552 -1.749 -2.290", "H -1.351 -0.166 -2.078", "H 0.341 -0.245 -2.646", "H 2.095 -1.509 0.671", "H -1.137 -2.221 0.750", "H 0.542 1.575 2.761", "H 0.614 3.298 1.059", "H -1.471 2.168 1.558"], "the reactants' complex": ["C 2.640 0.869 1.789", "Si 1.400 0.174 0.620", "O 0.231 -0.592 1.492", "O 0.722 1.333 -0.340", "O 2.123 -0.876 -0.410", "Si 2.021 -2.220 -1.349", "O -1.674 2.276 0.401", "O -0.304 0.778 -2.840", "O -2.575 0.331 -1.403", "O -1.470 1.097 2.917", "O -1.736 -1.763 0.139", "H 3.103 0.071 2.392", "H 3.438 1.394 1.240", "H 2.164 1.589 2.474", "H -0.493 -1.064 0.987", "H -0.129 1.757 -0.028", "H 1.363 -1.890 -2.638", "H 1.232 -3.270 -0.657", "H 3.394 -2.714 -1.607", "H -1.744 1.905 1.311", "H -2.163 1.647 -0.173", "H 0.090 -0.027 -3.208", "H 0.193 0.950 -2.004", "H -1.835 0.463 -2.051", "H -3.391 0.303 -1.924", "H -0.856 0.429 2.534", "H -2.227 0.587 3.242", "H -1.425 -2.472 -0.443", "H -2.092 -1.064 -0.465"], "saddle 1": ["C 0.367 -1.751 -2.471", "Si 0.278 -0.632 -0.964", "O 0.810 0.980 -1.151", "O -0.350 -1.243 0.507", "O 1.905 -1.064 -0.384", "Si 2.487 -2.272 0.531", "O -2.961 1.019 0.337", "O -0.156 3.304 -0.191", "O -1.422 -0.050 -1.317", "O 0.119 0.258 2.724", "O -1.465 2.203 1.821", "H 1.346 -1.654 -2.967", "H 0.279 -2.802 -2.146", "H -0.424 -1.565 -3.213", "H 1.764 1.038 -0.991", "H -1.317 -1.258 0.547", "H 1.844 -3.583 0.230", "H 2.325 -2.022 1.991", "H 3.945 -2.417 0.269", "H -3.438 0.309 0.796", "H -2.256 1.581 1.109", "H 1.057 0.496 2.779", "H 0.625 3.845 0.000", "H -1.520 0.362 -2.186", "H -2.325 0.563 -0.377", "H 0.047 -0.343 1.937", "H 0.198 2.460 -0.582", "H -0.840 1.524 2.213", "H -0.920 2.712 1.147"], "intermediate 1": ["C 0.169 -1.616 -0.160", "Si 1.106 -0.043 -0.577", "O 2.777 -0.064 -0.838", "O 0.746 -0.226 -2.332", "O 1.430 0.304 1.176", "Si 2.793 0.201 2.067", "O -3.055 0.416 1.021", "O 0.280 1.478 -0.634", "O -1.801 -0.551 -2.946", "O -2.196 1.294 -1.219", "O -0.866 0.603 2.577", "H -0.806 -1.353 0.282", "H -0.020 -2.256 -1.033", "H 0.712 -2.202 0.598", "H 3.016 -0.270 -1.753", "H -0.811 -0.525 -2.756", "H 3.797 1.243 1.720", "H 2.417 0.402 3.494", "H 3.453 -1.129 1.960", "H -2.595 0.917 -0.344", "H -2.250 0.435 1.611", "H -2.182 0.534 -1.915", "H 0.361 1.956 0.206", "H -3.314 -0.517 0.967", "H -2.098 -1.432 -2.669", "H 0.999 0.543 -2.864", "H -1.197 1.446 -1.005", "H -0.847 -0.052 3.290", "H -0.017 0.466 2.076"], "saddle 2": ["C 2.720 -0.677 -0.647", "Si 0.916 -0.197 -0.767", "O -0.246 -1.288 -0.186", "O 0.565 -0.735 -2.405", "O 0.898 0.451 1.104", "Si 1.866 0.122 2.399", "O -1.771 -1.440 2.052", "O 0.579 1.400 -1.173", "O -1.992 0.164 -2.791", "O -2.724 1.606 -0.579", "O -1.371 1.133 1.622", "H 2.840 -1.595 -0.048", "H 3.143 -0.878 -1.643", "H 3.326 0.112 -0.176", "H -0.608 -1.843 -0.892", "H -1.070 -0.197 -2.717", "H 3.162 0.838 2.294", "H 1.160 0.582 3.621", "H 2.139 -1.332 2.517", "H -1.213 -1.507 1.234", "H -1.860 1.352 0.763", "H -2.437 1.074 -1.367", "H 0.701 2.019 -0.441", "H -2.618 -1.850 1.822", "H -2.557 -0.612 -2.927", "H 1.124 -0.330 -3.082", "H -2.674 2.530 -0.865", "H -1.732 0.244 1.909", "H -0.266 0.855 1.368"], "the products' complex": ["C 1.024 -0.114 -3.250", "Si 0.250 -0.495 -1.625", "O -0.644 0.817 -1.170", "O 1.341 -0.848 -0.435", "O -1.894 0.503 1.196", "Si -3.100 -0.626 1.344", "O 0.224 0.206 2.737", "O -0.681 -1.846 -1.799", "O 2.131 1.301 1.024", "O 0.616 -2.382 1.764", "O 0.807 3.098 -0.528", "H 1.672 -0.942 -3.577", "H 1.639 0.797 -3.176", "H 0.256 0.052 -4.022", "H -1.145 0.751 -0.314", "H 1.723 -0.088 0.077", "H -3.598 -0.688 2.741", "H -4.187 -0.208 0.431", "H -2.609 -1.973 0.948", "H 0.375 -0.749 2.546", "H -0.250 -2.784 1.595", "H -1.011 -2.300 -1.009", "H -1.100 0.430 1.815", "H 1.774 2.061 0.495", "H 3.056 1.509 1.221", "H 0.863 -1.953 0.913", "H 0.247 2.367 -0.879", "H 1.285 3.443 -1.298", "H 0.937 0.661 2.234"]}, "run_times": ["search by a learned potential (OrbMol-v2) plus a model of solvation (29 atoms): 692 s on 32 vCPUs (AMD EPYC).", "convergence of saddles, with the descents to their ends, by B3LYP-D4 in C-PCM water, in PySCF, 5 runs (29 atoms): 630 to 1,220 s each on 8 vCPUs (AMD EPYC).", "relaxation of the lowest candidates by B3LYP-D4 in C-PCM water, in PySCF, 3 runs (29 atoms): 421 to 557 s each on 8 vCPUs (AMD EPYC, Intel Xeon).", "vibrations by B3LYP-D4 in C-PCM water, in PySCF, 5 runs (29 atoms): 638 to 1,419 s each on 16 vCPUs (AMD EPYC, Intel Xeon).", "def2-TZVPD single points in PySCF, in four functionals in SMD water, and in ωB97M-V also in C-PCM and a vacuum, 12 runs (3 to 29 atoms): 18 to 1,346 s each on 4 vCPUs (AMD EPYC, Intel Xeon).", "search by a learned potential (OrbMol-v2) plus a model of solvation, 3 runs (11 to 15 atoms): 84 to 538 s each on 16 vCPUs (AMD EPYC, Intel Xeon).", "relaxation of the lowest candidates by B3LYP-D4 in C-PCM water, in PySCF, 5 runs (3 to 15 atoms): 17 to 193 s each on 4 vCPUs (AMD EPYC).", "vibrations by B3LYP-D4 in C-PCM water, in PySCF, 5 runs (3 to 15 atoms): 7 to 393 s each on 4 vCPUs (AMD EPYC).", "search by a learned potential (OrbMol-v2) plus a model of solvation, 2 runs (3 to 6 atoms): 10 to 18 s each on 4 vCPUs (AMD EPYC)."]}